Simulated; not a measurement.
{"formula": "InAsTe3", "space_group": "P2_1/m", "property": "shifts of the vibrations at Γ with pressure", "method": {"name": "harmonic modes at Γ, from force constants by displacements in r²SCAN+rVV10, in cells with 2% less and more volume, with the shape and atoms relaxed", "program": "The DFT code, with our own scripts for the modes and their slopes", "known_error": "In our only test on a metal, Sb, the slope was nearly twice the measured one, while in 14 insulators without moments, half of 62 measured slopes, all under 10 cm⁻¹ per GPa, were met within 0.4."}, "notes": ["A Grüneisen parameter is −d ln ν/d ln V, and a slope is that times the frequency over the bulk modulus, both at zero pressure and 0 K.", "Under 50 cm⁻¹ neither a Grüneisen parameter nor a slope counts as a value, since a small error in the forces can change them much.", "In our tests, two codes' Grüneisen parameters differed by up to 0.15 for lines above 170 cm⁻¹, and mostly by up to 0.4 for those from 90 to 150, and none under 90 was compared. For a line near 90 cm⁻¹ that pressure softens fast, they were −5.9 and −4.4.", "In our tests on 20 non-magnetic metals in r²SCAN, 1.5 times the k-points along each axis changed the highest line's Grüneisen parameter by 3% or less in 18, and by 10 and 14% in the other two.", "The cell's angles change too, so the axes' changes needn't add up to the volume's.", "The k-points can move a metal's low modes far: in our tests a denser mesh raised one by half in one metal, and made a large imaginary one real in another.", "The values leave out spin–orbit coupling."], "caution": "Some of these results are doubtful; see the notes after them.", "structure": {"cell": {"a": 7.06, "b": 4.163, "c": 10.237, "beta": 90.63}, "sites": [["In", "2e", 0.086, 0.25, 0.3245], ["As", "2e", 0.4047, 0.25, 0.702], ["Te", "2e", 0.0841, 0.25, 0.8425], ["Te", "2e", 0.4321, 0.25, 0.1567], ["Te", "2e", 0.7456, 0.25, 0.4979]], "relaxed_in": "r²SCAN+rVV10", "starting_structure": "a calculated one from the Alexandria database"}, "values": {"highest_mode_slope_cm-1_per_GPa": 1.9, "highest_mode_gruneisen_parameter": 0.28, "least_gruneisen_parameter_of_modes_from_50_cm-1": 0.13, "modes": [{"frequency_cm-1": 38, "symmetry": "Ag", "allowed_in": "Raman", "gruneisen_parameter": null, "slope_cm-1_per_GPa": null, "kinetic_energy_and_motion": "Te 62%, In 22%, As 16%"}, {"frequency_cm-1": 40, "symmetry": "Au", "allowed_in": "infrared", "gruneisen_parameter": null, "slope_cm-1_per_GPa": null, "kinetic_energy_and_motion": "Te 72%, As 18%; stretches As–Te"}, {"frequency_cm-1": 46, "symmetry": "Bg", "allowed_in": "Raman", "gruneisen_parameter": null, "slope_cm-1_per_GPa": null, "kinetic_energy_and_motion": "Te 62%, In 20%, As 18%"}, {"frequency_cm-1": 48, "symmetry": "Ag", "allowed_in": "Raman", "gruneisen_parameter": null, "slope_cm-1_per_GPa": null, "kinetic_energy_and_motion": "Te 49%, In 28%, As 24%"}, {"frequency_cm-1": 53, "symmetry": "Bg", "allowed_in": "Raman", "gruneisen_parameter": 0.7, "slope_cm-1_per_GPa": 1.2, "kinetic_energy_and_motion": "Te 49%, In 27%, As 25%"}, {"frequency_cm-1": 67, "symmetry": "Au", "allowed_in": "infrared", "gruneisen_parameter": 1.0, "slope_cm-1_per_GPa": 2.3, "kinetic_energy_and_motion": "Te 53%, As 33%"}, {"frequency_cm-1": 69, "symmetry": "Ag", "allowed_in": "Raman", "gruneisen_parameter": 1.4, "slope_cm-1_per_GPa": 3.3, "kinetic_energy_and_motion": "Te 64%, In 22%"}, {"frequency_cm-1": 72, "symmetry": "Bu", "allowed_in": "infrared", "gruneisen_parameter": 1.4, "slope_cm-1_per_GPa": 3.3, "kinetic_energy_and_motion": "Te 46%, In 30%, As 24%"}, {"frequency_cm-1": 74, "symmetry": "Bg", "allowed_in": "Raman", "gruneisen_parameter": 2.8, "slope_cm-1_per_GPa": 7.1, "kinetic_energy_and_motion": "Te 70%, As 29%; stretches As–Te"}, {"frequency_cm-1": 75, "symmetry": "Ag", "allowed_in": "Raman", "gruneisen_parameter": 1.8, "slope_cm-1_per_GPa": 4.6, "kinetic_energy_and_motion": "Te 68%, In 26%"}, {"frequency_cm-1": 79, "symmetry": "Bu", "allowed_in": "infrared", "gruneisen_parameter": 0.5, "slope_cm-1_per_GPa": 1.2, "kinetic_energy_and_motion": "Te 91%"}, {"frequency_cm-1": 83, "symmetry": "Bu", "allowed_in": "infrared", "gruneisen_parameter": 1.0, "slope_cm-1_per_GPa": 2.7, "kinetic_energy_and_motion": "Te 78%"}, {"frequency_cm-1": 86, "symmetry": "Ag", "allowed_in": "Raman", "gruneisen_parameter": 1.8, "slope_cm-1_per_GPa": 5.4, "kinetic_energy_and_motion": "Te 85%"}, {"frequency_cm-1": 107, "symmetry": "Bg", "allowed_in": "Raman", "gruneisen_parameter": 1.3, "slope_cm-1_per_GPa": 4.8, "kinetic_energy_and_motion": "Te 68%, In 24%"}, {"frequency_cm-1": 108, "symmetry": "Au", "allowed_in": "infrared", "gruneisen_parameter": 0.8, "slope_cm-1_per_GPa": 2.8, "kinetic_energy_and_motion": "Te 60%, In 27%"}, {"frequency_cm-1": 109, "symmetry": "Bu", "allowed_in": "infrared", "gruneisen_parameter": 1.3, "slope_cm-1_per_GPa": 5.0, "kinetic_energy_and_motion": "In 47%, Te 46%"}, {"frequency_cm-1": 113, "symmetry": "Bu", "allowed_in": "infrared", "gruneisen_parameter": 0.6, "slope_cm-1_per_GPa": 2.4, "kinetic_energy_and_motion": "Te 95%"}, {"frequency_cm-1": 117, "symmetry": "Ag", "allowed_in": "Raman", "gruneisen_parameter": 0.8, "slope_cm-1_per_GPa": 3.4, "kinetic_energy_and_motion": "Te 91%"}, {"frequency_cm-1": 123, "symmetry": "Ag", "allowed_in": "Raman", "gruneisen_parameter": 1.2, "slope_cm-1_per_GPa": 4.9, "kinetic_energy_and_motion": "Te 67%, In 32%"}, {"frequency_cm-1": 127, "symmetry": "Au", "allowed_in": "infrared", "gruneisen_parameter": 0.7, "slope_cm-1_per_GPa": 2.9, "kinetic_energy_and_motion": "Te 47%, In 30%, As 23%; stretches As–Te"}, {"frequency_cm-1": 129, "symmetry": "Ag", "allowed_in": "Raman", "gruneisen_parameter": 0.8, "slope_cm-1_per_GPa": 3.7, "kinetic_energy_and_motion": "Te 54%, In 44%"}, {"frequency_cm-1": 134, "symmetry": "Bg", "allowed_in": "Raman", "gruneisen_parameter": 0.6, "slope_cm-1_per_GPa": 2.7, "kinetic_energy_and_motion": "Te 51%, In 29%, As 20%"}, {"frequency_cm-1": 139, "symmetry": "Bu", "allowed_in": "infrared", "gruneisen_parameter": 0.6, "slope_cm-1_per_GPa": 2.8, "kinetic_energy_and_motion": "Te 53%, In 42%"}, {"frequency_cm-1": 170, "symmetry": "Ag", "allowed_in": "Raman", "gruneisen_parameter": 0.13, "slope_cm-1_per_GPa": 0.8, "kinetic_energy_and_motion": "As 69%, Te 30%; stretches As–Te"}, {"frequency_cm-1": 182, "symmetry": "Bu", "allowed_in": "infrared", "gruneisen_parameter": 0.23, "slope_cm-1_per_GPa": 1.4, "kinetic_energy_and_motion": "As 66%, Te 21%; stretches As–Te"}, {"frequency_cm-1": 186, "symmetry": "Bu", "allowed_in": "infrared", "gruneisen_parameter": 0.24, "slope_cm-1_per_GPa": 1.5, "kinetic_energy_and_motion": "As 56%, Te 37%; stretches As–Te"}, {"frequency_cm-1": 196, "symmetry": "Ag", "allowed_in": "Raman", "gruneisen_parameter": 0.28, "slope_cm-1_per_GPa": 1.9, "kinetic_energy_and_motion": "As 54%, Te 31%, In 16%; stretches As–Te"}], "bulk_modulus_GPa": 29, "percent_change_of_axes_for_1_percent_of_volume": {"a": 0.22, "b": 0.14, "c": 0.64}}, "ground_state": {"method": "r²SCAN+rVV10", "program": "dft", "energy_above_hull_meV_per_atom": 25, "magnetic_order": "none"}, "notes_on_the_results": {"notes": ["If it's really a metal, free electrons largely hide the infrared lines.", "A separate calculation of its harmonic spectrum, by frozen waves, found no imaginary mode at its own wavevectors.", "The remaining notes are on the crystal's structure and ground state.", "The ground state's bands, in r²SCAN+rVV10, touch or overlap only slightly, and that functional can close a real gap.", "Spin–orbit coupling takes the ground state's density of states at the Fermi level from 0.02 to 0.06 per eV per atom."]}, "run_times": {"this_property": ["r²SCAN+rVV10 relaxation in a fixed cell (10 atoms, 126 k-points, 3 steps): 3 s on one H100 GPU.", "r²SCAN+rVV10 relaxation in a fixed cell, 3 runs (10 atoms, 126 k-points, 5 steps): 38 to 63 s each on 4 vCPUs, summing to 2.5 min.", "r²SCAN+rVV10 relaxation in a fixed cell, 5 runs (10 atoms, 126 k-points): from 16 s (4 steps) to 27 s (5 steps) on 16 vCPUs, summing to 1.9 min.", "r²SCAN+rVV10 finite-difference Γ-point phonons with their ground state, 3 runs (10 atoms, 288 k-points): 6.0 to 16 min each on 16 vCPUs, summing to 29 min.", "Together these used 8.4 vCPU-hours and 3 s of an H100."]}}